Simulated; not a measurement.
{"title": "Cl* + H* → HCl(g), at two neighbouring rebonded atoms at a step's foot (Ge–Cl and Ge–H) on otherwise Cl-covered Si(001)-2×1 with rebonded SB steps", "sort": "recombinative desorption", "process": "epitaxy on Si from the vapour, or its doping, pretreatment or contamination", "equation": "Cl* + H* → HCl(g)", "surface": "Cl-covered Si(001)-2×1 with rebonded SB steps: a strip of the top layer, three dimers long, that repeats every eight surface spacings. The steps cross its dimer rows, and the lower terrace's first atoms are bonded to their edges. Each dangling bond bears Cl, except at the reacting site. The site is two neighbouring rebonded atoms at a step's foot (Ge and Ge), of which the first bears Cl and the second H. In the equation, * marks a group on the surface.", "series": [{"series": "recombinative desorption, as the face changes (reaction: Cl* + H* → HCl(g); crystal: Si; cover of the other sites: Cl; site's atoms: Ge and Ge)", "what_changes": "the face", "here": "(001)-2×1 with rebonded SB steps, at two neighbouring rebonded atoms at a step's foot (Ge–Cl and Ge–H)"}, {"series": "recombinative desorption, as the cover of the other sites changes (reaction: Cl* + H* → HCl(g); crystal: Si; face: (001)-2×1 with rebonded SB steps; at two neighbouring rebonded atoms at a step's foot (Ge–Cl and Ge–H))", "what_changes": "the cover of the other sites", "here": "Cl"}, {"series": "recombinative desorption, as the site's atoms change (reaction: Cl* + H* → HCl(g); crystal: Si; face: (001)-2×1 with rebonded SB steps; cover of the other sites: Cl; site: two neighbouring rebonded atoms at a step's foot)", "what_changes": "the site's atoms", "here": "at two neighbouring rebonded atoms at a step's foot (Ge–Cl and Ge–H)"}, {"series": "recombinative desorption, as the reaction changes (crystal: Si; face: (001)-2×1 with rebonded SB steps; cover of the other sites: Cl; site: two neighbouring rebonded atoms at a step's foot; site's atoms: Ge and Ge)", "what_changes": "the reaction", "here": "Cl* + H* → HCl(g), at two neighbouring rebonded atoms at a step's foot (Ge–Cl and Ge–H)"}], "method": {"slab": "The slab has 7 atomic layers, and was built at the bulk's r²SCAN+rVV10 lattice constants. Its lowest two layers are held, as is the underside's ending of H. The top's reconstruction and cover were chosen, and weren't tested against others. For this record DFT relaxed all but the 128 held atoms of the slab's 296 (Ge₂Si₂₀₂H₆₅Cl₂₇), in a periodic cell of 15.37 by 30.75 Å at 90° (4.73 nm²) that is 22.5 Å high.", "dft": "Plane-wave PAW DFT in our DFT code, with a cutoff of 510 eV (around which the plane waves fade out), the single k-point (0.25, 0.25), Gaussian smearing of 0.02 eV and a dipole correction. Each gas is one molecule in a box, at the same cutoff. Structures were converged on r²SCAN+rVV10's own forces, to 0.03 eV/Å unless a doubt says otherwise, by our optimiser, in which a learned potential only chooses the next point. Each energy is then a single point with a search for lower electronic states, magnetic ones included. The values in HSE06-D3(BJ), rev-vdW-DF2 and RPBE are such single points on r²SCAN+rVV10's structures, and not those methods' own minima or saddles. RPBE has no dispersion term, so can put a state that dispersion binds, as it does a large adsorbed molecule, far too high.", "search": "Paths were searched with the potential PET-MAD (PET-MAD-S 1.6, learned from r²SCAN without spin), with D3(BJ) added. From 1 choice of reacting atoms it relaxed 95 poses with the bonds half made, tried to climb from 1 of them to saddles, and drove the bonds from 10 other starts, and found 11 paths, repeats included. One of the lowest paths was then tried in DFT. Each saddle has a negative curvature in DFT, and was followed down on both sides. A lower path, or another reaction altogether, may exist.", "clusters": "A value “on a cluster” is the slab's in HSE06-D3(BJ), plus the named method's less HSE06-D3(BJ)'s on H15ClGe2Si7, which is cut from each structure around the reacting atoms, with H on its 14 cut bonds. A gas is its own cluster. Those runs are our DFT code's, all-electron and scalar-relativistic, with the functionals in x2c-TZVPPall with added diffuse functions, and with no counterpoise correction. CCSD(T) is on restricted Hartree–Fock orbitals, with a frozen core and frozen natural orbitals, in x2c-TZVPPall, and MP2 adds the step to x2c-QZVPPall with diffuse functions, without extrapolating. Whatever the cluster leaves out, such as most of a molecule's binding by dispersion, stays the hybrid's. As a test of the cut, the change from r²SCAN+rVV10 to HSE06-D3(BJ) in the barrier differs by 0.04 eV between cluster and slab, or 2% of that value.", "zero_point_terms": "They are harmonic, from the vibrations of 9 atoms at and around the reacting bonds, with all the others held. Each is for r²SCAN+rVV10's own states, and needn't suit a method whose value is between others."}, "known_errors": ["This sort of step missed our check against measurements. Against 6 measured barriers to the desorption of H₂ from Si, Ge and diamond, and of HCl and HBr from Ge, with zero-point terms added and the lowest of our mechanisms for each, r²SCAN+rVV10 was off by 0.33 eV on average (15% of their mean size), and too high in 4. On the same structures the error was 0.34 eV (15%) in HSE06-D3(BJ), 0.43 eV (19%) in rev-vdW-DF2, 0.49 eV (21%) in RPBE. Of 8 differences over 0.3 eV between those cases, r²SCAN+rVV10 had the right sign in 8, and was off by 0.63 eV (39%) on average. Most of the references rest on desorption peaks with an assumed prefactor, and are uncertain by about 15%. The largest misses, on diamond, are each for one mechanism. ", "In 94 random steps of this kind, a second search with two to four times the tries found a path more than 0.1 eV lower, or one with no barrier, in 6, where barriers averaged 1.0 eV. Six slower ones hadn't ended, and neither search can find a mechanism that wasn't among its routes.", "On our structures, mostly of non-metals, VASP's single points repeated 133 of r²SCAN+rVV10's barriers to 0.008 eV on average (1% of their mean size), and 159 reaction energies to 0.012 eV (1%). A finer k-mesh moved such values by under 0.01 eV on average (under 1%), and by 0.17 eV at most.", "Energies are electronic ones, extrapolated to no smearing, with no zero-point, thermal or entropy terms and no spin–orbit coupling. They hold for this slab and coverage, and the slab's size wasn't varied for this case."], "doubts": ["Some of these results are doubtful; see the notes after them."], "reacting_bonds": {"site_and_mechanism": "the two groups join and leave", "bonds_to_form": ["Cl296–H295"], "bonds_to_break": ["Ge24–H295"], "bonds_free_to_break_or_stay": ["Ge23–Cl296"]}, "outcome": "One saddle was found on the path. The path's largest rise is from the surface before the step to the products apart.", "values": [{"quantity": "barrier", "definition": "The energy of the saddle less that of the surface before the step.", "eV": {"r²SCAN+rVV10": 1.93, "CCSD(T) on a cluster": 1.97, "HSE06-D3(BJ)": 1.88, "rev-vdW-DF2": 1.59, "RPBE": 1.61, "ωB97M-V on a cluster": 1.95}, "agreement": "The slab's 3 methods with dispersion span 0.34 eV, or 18% of r²SCAN+rVV10's value.", "zero_point_term_to_add_eV": {"r²SCAN+rVV10": -0.03}}, {"quantity": "reverse barrier", "definition": "The energy of the saddle less that of the path's end.", "eV": {"r²SCAN+rVV10": 0.05, "CCSD(T) on a cluster": 0.06, "HSE06-D3(BJ)": 0.05, "rev-vdW-DF2": 0.07, "RPBE": 0.04, "ωB97M-V on a cluster": 0.06}, "agreement": "The slab's 3 methods with dispersion span 0.02 eV.", "zero_point_term_to_add_eV": {"r²SCAN+rVV10": -0.01}}, {"quantity": "largest rise", "definition": "Each method's own largest rise from one state to a later one, between the reactants and the products, among the states that it calculated. In r²SCAN+rVV10 it's from the surface before the step to the products apart.", "eV": {"r²SCAN+rVV10": 2.31, "CCSD(T) on a cluster": null, "HSE06-D3(BJ)": 2.32, "rev-vdW-DF2": 2.14, "RPBE": 1.79, "ωB97M-V on a cluster": null}, "agreement": "The slab's 3 methods with dispersion span 0.18 eV, or 8% of r²SCAN+rVV10's value.", "zero_point_term_to_add_eV": {"r²SCAN+rVV10": -0.06}}, {"quantity": "reaction energy", "definition": "The energy of the products apart less that of the surface before the step. It's negative where the step releases energy. The surface after is the lowest of 3 relaxed forms.", "eV": {"r²SCAN+rVV10": 2.31, "CCSD(T) on a cluster": null, "HSE06-D3(BJ)": 2.32, "rev-vdW-DF2": 2.14, "RPBE": 1.79, "ωB97M-V on a cluster": null}, "agreement": "The slab's 3 methods with dispersion agree on the sign, and span 0.18 eV, or 8% of r²SCAN+rVV10's value. RPBE, without dispersion, has the same sign as r²SCAN+rVV10.", "zero_point_term_to_add_eV": {"r²SCAN+rVV10": -0.06}}, {"quantity": "reaction energy before anything leaves", "definition": "The energy of the path's end less that of the surface before the step.", "eV": {"r²SCAN+rVV10": 1.88, "CCSD(T) on a cluster": 1.91, "HSE06-D3(BJ)": 1.82, "rev-vdW-DF2": 1.51, "RPBE": 1.57, "ωB97M-V on a cluster": 1.9}, "agreement": "The slab's 3 methods with dispersion agree on the sign, and span 0.37 eV, or 20% of r²SCAN+rVV10's value. RPBE, without dispersion, has the same sign as r²SCAN+rVV10.", "zero_point_term_to_add_eV": {"r²SCAN+rVV10": -0.02}}, {"quantity": "desorption energy of what leaves", "definition": "The energy of the products apart less that of the path's end. It includes the surface's relaxation afterwards, and no barrier to it was searched for.", "eV": {"r²SCAN+rVV10": 0.43, "CCSD(T) on a cluster": null, "HSE06-D3(BJ)": 0.5, "rev-vdW-DF2": 0.63, "RPBE": 0.22, "ωB97M-V on a cluster": null}, "agreement": "The slab's 3 methods with dispersion agree on the sign, and span 0.20 eV, or 47% of r²SCAN+rVV10's value. RPBE, without dispersion, has the same sign as r²SCAN+rVV10.", "zero_point_term_to_add_eV": {"r²SCAN+rVV10": -0.04}}], "rate_constants": {"about": "log₁₀ of rates in s⁻¹ over one saddle at one site, by harmonic transition-state theory. Each takes its method's energies, and r²SCAN+rVV10's quantum vibrations of the atoms that the zero-point terms cover, with those under 50 cm⁻¹ raised to that. The spread is that of the methods with dispersion. It isn't the whole error, since tunnelling, other paths, anharmonic motion and the other atoms' entropy are left out. None is given where a barrier is too low for the theory, or from a molecule that the method binds by under 3kT. They haven't been checked against measurements, and aren't rates of growth or etching.", "tables": [{"of": "From the surface before the step over the saddle. The products lie above this saddle, so the whole step can be far slower.", "rates": [{"celsius": 400, "log10_per_second": {"r²SCAN+rVV10": -0.2, "CCSD(T) on a cluster": -0.5, "HSE06-D3(BJ)": 0.2, "rev-vdW-DF2": 2.4, "RPBE": 2.2, "ωB97M-V on a cluster": -0.4}, "spread_in_decades": 2.9}, {"celsius": 600, "log10_per_second": {"r²SCAN+rVV10": 3.2, "CCSD(T) on a cluster": 2.9, "HSE06-D3(BJ)": 3.5, "rev-vdW-DF2": 5.1, "RPBE": 5.0, "ωB97M-V on a cluster": 3.0}, "spread_in_decades": 2.2}, {"celsius": 800, "log10_per_second": {"r²SCAN+rVV10": 5.3, "CCSD(T) on a cluster": 5.1, "HSE06-D3(BJ)": 5.5, "rev-vdW-DF2": 6.9, "RPBE": 6.8, "ωB97M-V on a cluster": 5.2}, "spread_in_decades": 1.8}, {"celsius": 1000, "log10_per_second": {"r²SCAN+rVV10": 6.7, "CCSD(T) on a cluster": 6.5, "HSE06-D3(BJ)": 6.9, "rev-vdW-DF2": 8.1, "RPBE": 8.0, "ωB97M-V on a cluster": 6.6}, "spread_in_decades": 1.6}]}]}, "notes": ["CCSD(T) on a cluster gave no energy for the surface after the step. A closed shell or a doublet on the cluster can't stand for the slab's spin.", "ωB97M-V on a cluster gave no energy for the surface after the step. A closed shell or a doublet on the cluster can't stand for the slab's spin."], "states": {"about": "All of these are r²SCAN+rVV10's, unless a key names another method. An atom's number is its place in the cell, and a bonded neighbour is any atom within about 1.3 times the sum of the covalent radii, which at a saddle can be a mere contact. Energies count from the surface before the step, with any arriving gas far away. An imaginary wavenumber is from DFT's curvature along a direction that the optimiser's model gave, so its size is a lower limit. Stiff vibrations are the harmonic ones above 1300 cm⁻¹, of the atoms around the reacting bonds alone. Bader's charges are left out where their basins were doubtful, and on a slab with covalent bonds between like atoms, where their signs can mislead. Löwdin's are on another scale, and are too positive by the electrons that their orbitals miss, as their mean shows. Atoms' moments are Hirshfeld's. A slab's gap and edges are those of the whole thin slab at its k-points, surface states and underside included, so they aren't the material's own. Those points omit Γ, so they can overstate even the slab's gap, and serve only to compare states. Where a molecule has no bound empty level, its LUMO is a state of its box. The dipole is the whole cell's, and is positive where its positive end is on top.", "in_order": [{"state": "the surface before the step", "is": "a minimum", "energy_eV": 0.0, "lengths_Å": {"Cl296–H295": 3.76, "Ge24–H295": 1.53, "Ge23–Cl296": 2.17}, "stiff_vibrations_per_cm": [2096], "bonded_neighbours_Å": {"Ge23": "Cl296 2.17, Si55 2.42, Si54 2.44, Si27 2.56", "Ge24": "H295 1.53, Si55 2.42, Si56 2.43, Si28 2.55", "H295": "Ge24 1.53", "Cl296": "Ge23 2.17"}, "loewdin_charges_e": {"Ge23": 0.28, "Ge24": 0.07, "H295": 0.01, "Cl296": -0.24, "mean of all atoms": 0.04}, "gap_eV": {"r²SCAN+rVV10": 1.32, "HSE06-D3(BJ)": 1.77}, "band_edges_from_the_vacuum_eV": {"r²SCAN+rVV10": {"highest_filled": -6.21, "lowest_empty": -4.89}, "HSE06-D3(BJ)": {"highest_filled": -6.53, "lowest_empty": -4.76}}, "dipole_e_Å": -2.15}, {"state": "the path's start", "is": "a minimum", "energy_eV": 0.0, "lengths_Å": {"Cl296–H295": 3.76, "Ge24–H295": 1.53, "Ge23–Cl296": 2.17}}, {"state": "the saddle", "is": "a saddle", "energy_eV": 1.93, "lengths_Å": {"Cl296–H295": 1.29, "Ge24–H295": 3.72, "Ge23–Cl296": 2.72}, "angles_deg": {"Ge24–H295–Cl296": 105, "Ge23–Cl296–H295": 95}, "imaginary_wavenumber_per_cm": 226, "stiff_vibrations_per_cm": [2856], "bonded_neighbours_Å": {"Ge23": "Si55 2.41, Si54 2.42, Si27 2.56, Cl296 2.72", "Ge24": "Si55 2.49, Si56 2.51, Si28 2.69", "H295": "Cl296 1.29", "Cl296": "H295 1.29, Ge23 2.72"}, "loewdin_charges_e": {"Ge23": 0.18, "Ge24": -0.15, "H295": 0.29, "Cl296": -0.01, "mean of all atoms": 0.04}, "gap_eV": {"r²SCAN+rVV10": 1.11, "HSE06-D3(BJ)": 1.48}, "dipole_e_Å": -1.91}, {"state": "the path's end", "is": "a minimum", "energy_eV": 1.88, "lengths_Å": {"Cl296–H295": 1.31, "Ge24–H295": 4.6, "Ge23–Cl296": 2.68}, "stiff_vibrations_per_cm": [2578], "bonded_neighbours_Å": {"Ge23": "Si55 2.41, Si54 2.42, Si27 2.57, Cl296 2.68", "Ge24": "Si55 2.49, Si56 2.51, Si28 2.69", "H295": "Cl296 1.31", "Cl296": "H295 1.31, Ge23 2.68"}, "loewdin_charges_e": {"Ge23": 0.18, "Ge24": -0.13, "H295": 0.27, "Cl296": -0.02, "mean of all atoms": 0.04}, "gap_eV": {"r²SCAN+rVV10": 1.07, "HSE06-D3(BJ)": 1.43}, "dipole_e_Å": -1.93}, {"state": "the surface after the step", "is": "a minimum", "bonded_neighbours_Å": {"Ge23": "Si55 2.43, Si54 2.44, Si27 2.58", "Ge24": "Si55 2.43, Si56 2.44, Si28 2.58"}, "loewdin_charges_e": {"Ge23": 0.01, "Ge24": 0.01, "mean of all atoms": 0.04}, "moments_muB": {"cell": 0.0, "Ge23": 0.52, "Ge24": -0.52}, "gap_eV": {"r²SCAN+rVV10": 1.04, "HSE06-D3(BJ)": 1.38}, "band_edges_from_the_vacuum_eV": {"r²SCAN+rVV10": {"highest_filled": -6.01, "lowest_empty": -4.96}, "HSE06-D3(BJ)": {"highest_filled": -6.24, "lowest_empty": -4.86}}, "dipole_e_Å": -2.05}, {"state": "the leaving gas", "is": "a molecule of HCl", "lengths_Å": {"Cl296–H295": 1.28}, "stiff_vibrations_per_cm": [2974], "bonded_neighbours_Å": {"H295": "Cl296 1.28", "Cl296": "H295 1.28"}, "loewdin_charges_e": {"H295": 0.28, "Cl296": -0.19, "mean of all atoms": 0.05}, "homo_lumo_gap_eV": {"r²SCAN+rVV10": 7.77, "HSE06-D3(BJ)": 8.29}}]}, "structures": {"about": "Positions in Å of the reacting groups and the atoms that hold them, with the vacuum along +z. The slab is periodic in its plane, so two bonded atoms may be printed a cell apart. The minima and saddles are r²SCAN+rVV10's.", "the path's start": "Ge23 7.71 10.63 13.74; Ge24 11.52 10.61 13.80; Si27 7.74 13.18 13.59; Si28 11.48 13.15 13.59; Si54 5.72 9.86 12.54; Si55 9.64 9.83 12.51; Si56 13.47 9.87 12.54; H295 11.51 10.09 15.24; Cl296 7.79 9.88 15.78", "the saddle": "Ge23 7.77 10.67 13.45; Ge24 11.55 10.46 14.21; Si27 7.74 13.23 13.57; Si28 11.48 13.09 13.65; Si54 5.70 9.84 12.51; Si55 9.82 9.81 12.54; Si56 13.38 9.88 12.59; H295 8.62 8.72 15.71; Cl296 7.76 9.65 15.96", "the path's end": "Ge23 7.77 10.64 13.46; Ge24 11.55 10.46 14.21; Si27 7.74 13.21 13.58; Si28 11.48 13.09 13.65; Si54 5.70 9.84 12.50; Si55 9.83 9.81 12.53; Si56 13.38 9.88 12.59; H295 7.75 8.24 15.55; Cl296 7.75 9.50 15.89"}, "notes_on_the_results": {"doubts": ["A further relaxation, which began with an unpaired electron on each lone dangling bond, lowered the surface after the step by 0.10 eV in r²SCAN+rVV10, and the values use that form. The way to it wasn't calculated, and any other state with two such bonds may be too high by about as much.", "At the saddle none of the step's own bonds is clearly forming or breaking: each is either well beyond a bond's length or little changed by the unstable mode, in which H295 moves most. So it's either a very loose saddle or that of another motion on the way, such as a group's turning. Values that rest on it are this path's, and a better path may lie lower."]}, "run_times": ["relaxations with the learned potential PET-MAD and D3(BJ) (296 atoms): 65 s on 8 vCPUs (Intel Xeon).", "search for the step's paths with the learned potential PET-MAD and D3(BJ) (296 atoms): 4,399 s on 16 vCPUs (AMD EPYC).", "r²SCAN+rVV10 relaxation in our DFT code, with the learned potential PET-MAD choosing the steps, 5 runs (294 to 296 atoms): 155 to 371 s each on 16 vCPUs (AMD EPYC, Intel Xeon).", "a run of our DFT code that needed more memory, 6 runs (294 to 296 atoms): 215 to 359 s each on 16 vCPUs (AMD EPYC, Intel Xeon).", "r²SCAN+rVV10 single point in our DFT code, with a search for lower electronic states, 10 runs (294 to 296 atoms): 211 to 1,087 s each on 32 vCPUs (AMD EPYC, Intel Xeon).", "r²SCAN+rVV10 search for saddles and their ends in our DFT code, with the learned potential PET-MAD choosing the steps (296 atoms): 1,389 s on 32 vCPUs (AMD EPYC).", "r²SCAN+rVV10 relaxation of a molecule in our DFT code, with the learned potential PET-MAD choosing the steps (2 atoms): 12 s on 8 vCPUs (AMD EPYC).", "r²SCAN+rVV10 single point of a molecule in our DFT code, with a search for lower electronic states (2 atoms): 13 s on 8 vCPUs (AMD EPYC).", "r²SCAN+rVV10 relaxation in our DFT code, with the learned potential PET-MAD choosing the steps, 2 runs (294 atoms): 847 to 1,296 s each on 32 vCPUs (Intel Xeon).", "rev-vdW-DF2 single point of a molecule in our DFT code, with a search for lower electronic states (2 atoms): 16 s on 8 vCPUs (Intel Xeon).", "RPBE single point of a molecule in our DFT code, with a search for lower electronic states (2 atoms): 9 s on 8 vCPUs (Intel Xeon).", "HSE06-D3(BJ) single point of a molecule in our DFT code, with a search for lower electronic states (2 atoms): 12 s on 8 vCPUs (Intel Xeon).", "rev-vdW-DF2 single point in our DFT code, with a search for lower electronic states (296 atoms): 181 s on 32 vCPUs (AMD EPYC).", "RPBE single point in our DFT code, with a search for lower electronic states (296 atoms): 260 s on 16 vCPUs (AMD EPYC).", "HSE06-D3(BJ) single point in our DFT code, with a search for lower electronic states (296 atoms): 53 s on one H200.", "rev-vdW-DF2 single points on 3 structures in our DFT code, with a search for lower electronic states (296 atoms): 1,928 s on 32 vCPUs (Intel Xeon).", "RPBE single points on 3 structures in our DFT code, with a search for lower electronic states (296 atoms): 583 s on 32 vCPUs (Intel Xeon).", "HSE06-D3(BJ) single points on 3 structures in our DFT code, with a search for lower electronic states (296 atoms): 7,072 s on 32 vCPUs (Intel Xeon).", "r²SCAN+rVV10 force constants by finite differences in our DFT code (294 atoms): 12,713 s on 32 vCPUs (Intel Xeon).", "r²SCAN+rVV10 force constants by finite differences in our DFT code, 3 runs (296 atoms): 2,443 to 3,108 s each on 16 vCPUs (AMD EPYC).", "r²SCAN+rVV10 force constants by finite differences in our DFT code (2 atoms): 30 s on 8 vCPUs (Intel Xeon).", "single points of a molecule or a capped cluster in HSE06-D3(BJ), ωB97M-V, r²SCAN+rVV10, in a triple-zeta basis, in our DFT code, 4 runs (2 to 25 atoms): 8 to 59 s each on 8 vCPUs (AMD EPYC).", "CCSD(T) of a molecule or a capped cluster in a triple-zeta basis, with MP2 in a quadruple-zeta one, in our DFT code, 3 runs (25 atoms): 229 to 298 s each on 32 vCPUs (AMD EPYC, Intel Xeon).", "CCSD(T) of a molecule or a capped cluster in a triple-zeta basis, with MP2 in a quadruple-zeta one, in our DFT code (2 atoms): 8 s on 8 vCPUs (AMD EPYC)."]}